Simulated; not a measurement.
{"formula": "FrRbAg2Po2", "space_group": "P-3m1", "property": "electric field gradients and quadrupole couplings", "method": {"name": "r²SCAN+rVV10", "program": "dft", "known_error": "In our tests on 74 crystals, 83 quadrupole couplings of various elements lay typically 10% from the measured ones, and within 25% four times in five, though small ones can be far off."}, "notes": ["The gradients are for atoms at rest. Vzz is the tensor's principal value of largest size. A coupling is the size of eQVzz/h, for the isotope's tabulated quadrupole moment Q (Stone, IAEA, INDC(NDS)-0833, 2021).", "Spin–orbit coupling is left out, which can move the gradients at and beside Po. In our tests it moved some heavy elements' by next to nothing, and Bi's in Bi₂Se₃ by over half.", "We haven't compared a gradient at Fr and Po with measurement, so the known error doesn't cover it.", "The remaining notes are on the crystal's structure and ground state.", "Nearly all the compounds of Fr and Po from which the hull is built are copies of like elements' compounds, so a missing competing phase is likelier than usual.", "Without spin–orbit coupling, the gap in r²SCAN+rVV10 of a compound of Pb, Bi or Po can be far wider than the real one, as it is in PbTe and Bi₂Te₃."], "values": {"sites": {"Fr": {"Vzz_1e21_V_per_m2": -14.4, "asymmetry": 0.0}, "Rb": {"Vzz_1e21_V_per_m2": -1.02, "asymmetry": 0.0, "Vzz_axis": "along c", "isotope": "87Rb", "quadrupole_coupling_size_MHz": 3.29, "highest_NQR_line_MHz": 1.64}, "Ag": {"Vzz_1e21_V_per_m2": 14.7, "asymmetry": 0.0}, "Po": {"Vzz_1e21_V_per_m2": -54.6, "asymmetry": 0.0}}}, "structure": {"cell": {"a": 4.947, "c": 10.747}, "sites": [["Fr", "1a", 0, 0, 0], ["Rb", "1b", 0, 0, 0.5], ["Ag", "2d", "1/3", "2/3", 0.2669], ["Po", "2d", "1/3", "2/3", 0.7347]], "relaxed_in": "r²SCAN+rVV10", "starting_structure": "a guess, made by putting other elements into another crystal's structure, with its cell estimated from like compounds, by learned potentials and a fit to DFT's volumes"}, "ground_state": {"method": "r²SCAN+rVV10", "program": "dft", "energy_above_hull_meV_per_atom": 7, "magnetic_order": "none"}, "run_times": {"this_property": ["r²SCAN+rVV10 single point with electric field gradients, 2 runs (6 atoms): 17 s (882 k-points) and 26 s (1,944 k-points) on 16 vCPUs (Intel Xeon)."]}}